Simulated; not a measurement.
{"formula": "BaGaB4O8(OH)·H2O", "space_group": "P-1", "property": "effective masses", "method": {"name": "r²SCAN without spin–orbit coupling or phonons, as the bare bands' conductivity masses, averaged over each edge's carriers at 300 K", "program": "The DFT code and BoltzTraP2 26.3.1", "known_error": "We have no test on bands as narrow as its holes', whose masses depend strongly on the functional, and whose real carriers often hop as small polarons, while in our tests the electrons' masses of 12 semiconductors were 8% off HSE06's."}, "notes": ["A carrier's mass is the harmonic mean over directions.", "The distance to the next band is the least at one k-point, among the states within 0.1 eV of the edge.", "The remaining notes are on the crystal's structure and ground state.", "The gap in r²SCAN is typically 20 to 30% too narrow, by our tests."], "structure": {"cell": {"a": 7.092, "b": 7.143, "c": 9.865, "alpha": 106.91, "beta": 91.11, "gamma": 119.21}, "sites": [["Ba", "2i", 0.0793, 0.2934, 0.2065], ["Ga", "2i", 0.3918, 0.9098, 0.1184], ["H", "2i", 0.1416, 0.3301, 0.5282], ["H", "2i", 0.152, 0.1066, 0.4706], ["H", "2i", 0.3786, 0.8253, 0.4042], ["B", "2i", 0.0632, 0.2513, 0.8556], ["B", "2i", 0.2993, 0.6002, 0.7941], ["B", "2i", 0.3741, 0.7619, 0.5902], ["B", "2i", 0.4421, 0.3664, 0.8454], ["O", "2i", 0.0893, 0.4311, 0.8208], ["O", "2i", 0.086, 0.1856, 0.446], ["O", "2i", 0.118, 0.8904, 0.1025], ["O", "2i", 0.2333, 0.2043, 0.856], ["O", "2i", 0.2471, 0.5945, 0.6471], ["O", "2i", 0.3164, 0.6969, 0.4422], ["O", "2i", 0.3664, 0.8247, 0.8987], ["O", "2i", 0.379, 0.6433, 0.1197], ["O", "2i", 0.4613, 0.028, 0.3281], ["O", "2i", 0.47, 0.5428, 0.8034]], "relaxed_in": "r²SCAN", "starting_structure": "a measured one from the Crystallography Open Database"}, "values": {"electron_mass_mₑ": 0.56, "electron_masses_by_direction_mₑ": {"at 20° from the normal to the ab plane": 0.52, "at 21° from the normal to the bc plane": 0.56, "at 20° from b": 0.62}, "electron_density_of_states_mass_mₑ": 0.55, "effective_density_of_conduction_states_at_300_K_per_cm3": 1e+19, "conduction_bottom_at": "Γ", "distance_to_the_next_conduction_band_eV": 1.48, "hole_mass_mₑ": 8.3, "hole_masses_by_direction_mₑ": {"at 16° from the normal to the ac plane": 5.0, "at 4° from c": 8.4, "at 16° from a": 23}, "hole_density_of_states_mass_mₑ": 8.9, "effective_density_of_valence_states_at_300_K_per_cm3": 6.7e+20, "valence_top_at": "Γ", "distance_to_the_next_valence_band_eV": 0.01}, "ground_state": {"method": "r²SCAN", "program": "dft", "energy_above_hull_meV_per_atom": 1, "magnetic_order": "none"}, "run_times": {"this_property": ["r²SCAN single point with band energies, 6 runs (38 atoms, 32 k-points): from 8 s (bands at 1 k-point) to 60 s (bands at 320 k-points) on 16 vCPUs (AMD EPYC), summing to 3.3 min.", "BoltzTraP2, band interpolation and Boltzmann transport (38 atoms, 7 bands, 599 irreducible k-points): 9 s on 4 vCPUs (AMD EPYC).", "Together these used 54 vCPU-minutes."]}}